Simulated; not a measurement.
{"formula": "V6Mo5Fe", "space_group": "Immm", "property": "magnetic moments under pressure", "method": {"name": "r²SCAN, from cells of slightly less and more volume with the shape and atoms relaxed, at 0 K", "program": "dft", "known_error": "In our tests of r²SCAN on three strongly magnetic metals, the net moment's fall with pressure was within 12% of the measured one in two of them, but three times too small in YFe₂, and in 29 crystals whose d ln m/d ln V was 1 or more, another meta-GGA found no magnetic order in half, and typically differed by a factor of two in the rest."}, "notes": ["The remaining notes are on the crystal's structure and ground state.", "r²SCAN puts the magnetic metals Cr, Fe and Co too low in energy beside many of their compounds, so one that has been made can seem unstable, most of all where that element is among its competing phases.", "r²SCAN can give a metal moments that are too large, or that the real one lacks, and can choose the wrong order."], "values": {"log_moment_slope_with_log_volume": 5.39, "hydrostatic_bulk_modulus_GPa": 214}, "structure": {"cell": {"a": 4.288, "b": 6.067, "c": 12.891}, "sites": [["V", "4g", 0, 0.2512, 0], ["V", "8l", 0, 0.25, 0.3341], ["Mo", "2b", 0, 0.5, 0.5], ["Mo", "4i", 0, 0, 0.1672], ["Mo", "4j", 0.5, 0, 0.337], ["Fe", "2c", 0.5, 0.5, 0]], "relaxed_in": "r²SCAN", "starting_structure": "a calculated one from the Alexandria database"}, "ground_state": {"method": "r²SCAN", "program": "dft", "energy_above_hull_meV_per_atom": 25, "magnetic_order": "ferrimagnetic"}, "notes_on_the_results": {"notes": ["With 2% less and more volume (steps of 0.02 in ln V), and the shape and atoms relaxed, in the same magnetic order, the pressure changes by +4.46 and −4.09 GPa, which is a bulk modulus of 214 GPa. Each 1% of volume changes a by 0.34%, b by 0.33% and c by 0.33%.", "The integral of the spin density's size, which is 0.48 μB per atom, changes by −10.64% when squeezed and by +10.92% when stretched, so d ln m/d ln V is 5.39. The net moment changes by −0.020 and +0.004 μB per formula unit."]}, "run_times": {"this_property": ["r²SCAN relaxation in a fixed cell, 6 runs (12 atoms, 540 k-points, spin-polarised): from 26 s to 78 s (both of those: 3 steps) on 16 vCPUs, summing to 4.8 min."]}}